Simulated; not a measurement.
{"reaction": "Ti(MeCp)Cl3 → Ti(MeCp)Cl2 + Cl", "what": "Loss of Cl from trichloro(methylcyclopentadienyl)titanium as a radical, in the gas", "ligands": {"MeCp": "methylcyclopentadienyl"}, "about": "Each species is calculated as one uncharged molecule in vacuum, in its lowest form found, whatever its form in a real solid, liquid or vapour. Molecules are chosen to fill series, and some have never been made.", "series": ["Loss of Cl from M(MeCp)Cl3 as a radical, in the gas", "Loss of X from Ti(MeCp)X3 as a radical, in the gas", "Loss of Cl from TiCl3Z as a radical, in the gas"], "method": {"program": "The DFT code, in Gaussian basis sets, with all electrons and scalar relativity (X2C).", "structures": "Shapes, conformers and spins were searched with the learned potential OrbMol-v2. The lowest few of each spin were then relaxed in PBE0-D3(BJ), which also gave the harmonic vibrations. That used x2c-TZVPPall on C and H, and the energies' basis on other atoms.", "energies": "Single points on those structures, each with a search for lower electronic states, in x2c-TZVPPall (quadruple zeta from K on) with added diffuse functions, and with no counterpoise correction. Open shells are unrestricted, and so is a singlet where that lowers it. Each species has the spin that is lowest in ωB97M-V, which is the main method. ωB97M(2) is a double hybrid. Its second-order term can fail badly for a partly filled d shell, above all in the first row.", "CCSD(T)": "On restricted Hartree–Fock orbitals, in x2c-TZVPPall, plus MP2's change on going to x2c-QZVPPall with added diffuse functions. Hf to Hg instead have cc-pwCVTZ-PP and cc-pwCVQZ-PP, with core potentials. The valence is correlated, with any shells just under it, and the rest is frozen. It isn't extrapolated to a complete basis.", "thermal_terms": "An ideal gas at 1 bar, of rigid rotors with PBE0-D3(BJ)'s unscaled harmonic vibrations. The entropy of modes under about 100 cm⁻¹ is damped by Grimme's formula. Only one conformer counts, so entropies and free energies of floppy molecules are rough. All the methods share these terms, and the spin–orbit shift.", "charges_and_bond_orders": "Intrinsic charges and spin populations come from the DFT code's own form of intrinsic atomic orbitals, and bond orders are Wiberg–Mayer indices in similar orbitals.", "spin_orbit_coupling": "Only degenerate radicals' first-order lowering is counted, from their PBE0 orbitals, or for a free atom from the DFT code's built-in PBE atom."}, "check_against_measurements": "On 30 measured transition metals' bond enthalpies (nearly all to F, Cl or methyl, and none of them to Zr or Hf), ωB97M-V is off by a mean of 18 kJ/mol (4.8%), and passes the marks that were set beforehand. Its changes between like molecules are 23% off, and 47 of the 49 clear ones have the right sign. The other methods' mean errors are PBE0-D3(BJ) 3.7%, r²SCAN-D4 6.2%, ωB97M(2) 5.3%, CCSD(T) 3.8% on 25. CCSD(T)'s leaves out 1 case with a free Cu atom or opposed spins, withheld by a rule made after this check showed that such values can be far off.", "check_of_the_search": "Of 139 random reactions that were searched again, with 2.5 times the effort and other random starts, 0 of 263 species and 2 of 32 saddles came out over 4 kJ/mol lower. The largest fall in a barrier was 41 kJ/mol (13%). The reaction enthalpies moved by a mean of 0.1 kJ/mol (0.04%). That leaves out 1 whose repeat hadn't ended.", "products_less_reactants": {"enthalpy_at_298_K_kJ_per_mol": {"ωB97M-V": 333.9, "PBE0-D3(BJ)": 348.6, "r²SCAN-D4": 378.7, "ωB97M(2)": 363.6, "CCSD(T)": 357.8}, "agreement": "The 5 values agree on its sign. They span 45 kJ/mol, or 13% of ωB97M-V's.", "its_parts_kJ_per_mol": {"ωB97M-V electronic energy": 341.3, "spin–orbit shift": -3.7, "PBE0-D3(BJ) zero-point energy": -6.3, "heating to 298 K": 2.6}, "PBE0-D3(BJ)_entropy_at_298_K_J_per_mol_K": 150, "ωB97M-V_Gibbs_energy_at_1_bar_kJ_per_mol": {"298 K": 289, "500 K": 259, "700 K": 230}, "D3(BJ)_dispersion's_part_of_PBE0's_value_kJ_per_mol": 13.5}, "the_broken_bond_in_PBE0-D3(BJ)": {"ligand": "Cl", "distances_Å": {"Ti–Cl": 2.219}, "bond_order": 0.96, "relaxed_force_constant_N_per_m": 211, "ligand's_intrinsic_charge_e": -0.37, "ligand's_Bader_charge_e": -0.58, "electronic_energy_to_part_the_unrelaxed_fragments_kJ_per_mol": 398, "their_relaxation_afterwards_kJ_per_mol": {"the rest": -42, "the ligand": 0}}, "ceilings_on_the_rate": {"method": "A rough ceiling, as no path was searched: the equilibrium constant, times the rate at which the two products would rejoin if every collision of hard spheres 5 Å across did so, and at most kT/h. A barrier to rejoining, a change of spin or the need to line up makes the real rate lower, perhaps by powers of ten. It's the forward rate alone, in the high-pressure limit, so a small molecule at a reactor's pressure can be far slower, and a surface far faster. The rates aren't checked against measurements, and an error of 10 kJ/mol changes one 8-fold at 300 °C. The methods share their entropies, whose error can be tenfold too, and isn't in the spread.", "200 °C": {"log10_of_the_rate_per_s": {"ωB97M-V": -19.2, "PBE0-D3(BJ)": -20.8, "r²SCAN-D4": -24.2, "ωB97M(2)": -22.5, "CCSD(T)": -21.9}, "spread_across_methods_in_powers_of_ten": 4.9, "in_ωB97M-V": {"set_by": "the products' parting", "ΔH_kJ_per_mol": 334, "log10_of_the_prefactor_of_exp(−ΔH/RT)_per_s": 17.6}}, "300 °C": {"log10_of_the_rate_per_s": {"ωB97M-V": -12.8, "PBE0-D3(BJ)": -14.2, "r²SCAN-D4": -16.9, "ωB97M(2)": -15.6, "CCSD(T)": -15.0}, "spread_across_methods_in_powers_of_ten": 4.1, "in_ωB97M-V": {"set_by": "the products' parting", "ΔH_kJ_per_mol": 334, "log10_of_the_prefactor_of_exp(−ΔH/RT)_per_s": 17.6}}, "400 °C": {"log10_of_the_rate_per_s": {"ωB97M-V": -8.4, "PBE0-D3(BJ)": -9.5, "r²SCAN-D4": -11.8, "ωB97M(2)": -10.7, "CCSD(T)": -10.2}, "spread_across_methods_in_powers_of_ten": 3.5, "in_ωB97M-V": {"set_by": "the products' parting", "ΔH_kJ_per_mol": 334, "log10_of_the_prefactor_of_exp(−ΔH/RT)_per_s": 17.6}}}, "species": [{"species": "Ti(MeCp)Cl3", "name": "trichloro(methylcyclopentadienyl)titanium", "formula": "C6H7Cl3Ti", "spin": "singlet", "starts_relaxed": {"by the learned potential": 24, "by DFT, until clearly higher": 2}, "in_PBE0-D3(BJ)": {"bonds_to_the_centre": [{"ligand": "MeCp", "count": 1, "binds": "by 5 of its 5 possible donor atoms", "distances_Å": {"Ti–C": [2.331, 2.331, 2.342, 2.342, 2.352]}, "sum_of_those_bonds'_orders": 1.38, "ligand's_intrinsic_charge_e": -0.1}, {"ligand": "Cl", "count": 3, "distances_Å": {"Ti–Cl": 2.214}, "bond_order": 0.97, "relaxed_force_constant_N_per_m": 216, "ligand's_intrinsic_charge_e": -0.36}], "angles_degrees": {"Cl–Ti–Cl": [103, 104], "Cl–Ti–MeCp": [114, 115]}, "centre's_charge_e": {"intrinsic": 1.19, "Bader": 1.98}, "dipole_moment_D": 4.73, "highest_filled_level_eV": -7.66, "orbital_gap_eV": 4.9, "zero_point_energy_kJ_per_mol": 308.2, "entropy_at_298_K_J_per_mol_K": 448, "strongest_harmonic_infrared_bands_[cm⁻¹,km/mol]": [[446, 199], [470, 82], [853, 90], [924, 15], [1550, 16]], "atoms_Å": "Ti 0.000 0.000 0.000; C -0.164 2.332 -0.143; C 0.699 1.908 -1.183; C 0.448 2.027 -2.645; C 1.837 1.338 -0.566; C 1.671 1.397 0.830; C 0.429 2.014 1.092; H -1.138 2.771 -0.284; H 0.836 2.978 -3.019; H 0.941 1.224 -3.194; H -0.618 1.988 -2.865; H 2.665 0.883 -1.086; H 2.343 0.990 1.569; H -0.011 2.160 2.066; Cl -0.104 -0.997 1.974; Cl -2.100 0.028 -0.716; Cl 0.965 -1.496 -1.323"}}, {"species": "Ti(MeCp)Cl2", "name": "dichloro(methylcyclopentadienyl)titanium", "formula": "C6H7Cl2Ti", "spin": "doublet", "⟨S²⟩_in_ωB97M-V": 0.753, "starts_relaxed": {"by the learned potential": 24, "by DFT, until clearly higher": 1}, "in_PBE0-D3(BJ)": {"bonds_to_the_centre": [{"ligand": "MeCp", "count": 1, "binds": "by 5 of its 5 possible donor atoms", "distances_Å": {"Ti–C": [2.302, 2.311, 2.315, 2.348, 2.37]}, "sum_of_those_bonds'_orders": 1.29, "ligand's_intrinsic_charge_e": -0.27}, {"ligand": "Cl", "count": 2, "distances_Å": {"Ti–Cl": 2.238}, "bond_order": 0.88, "relaxed_force_constant_N_per_m": 206, "ligand's_intrinsic_charge_e": -0.46}], "angles_degrees": {"Cl–Ti–Cl": [115], "Cl–Ti–MeCp": [120, 124]}, "centre's_charge_e": {"intrinsic": 1.17, "Bader": 1.73}, "centre's_intrinsic_spin_population": 1.06, "dipole_moment_D": 3.93, "highest_filled_level_eV": -6.5, "orbital_gap_eV": 4.14, "zero_point_energy_kJ_per_mol": 301.9, "entropy_at_298_K_J_per_mol_K": 432, "strongest_harmonic_infrared_bands_[cm⁻¹,km/mol]": [[453, 97], [461, 106], [830, 86], [889, 14], [3053, 17]], "atoms_Å": "Ti 0.000 0.000 0.000; C -0.541 2.022 -0.989; C 0.797 2.165 -0.547; C 1.295 3.129 0.473; C 1.570 1.217 -1.252; C 0.727 0.505 -2.135; C -0.580 1.016 -1.983; H -1.384 2.594 -0.630; H 1.629 4.050 -0.012; H 0.513 3.394 1.186; H 2.135 2.715 1.030; H 2.623 1.037 -1.099; H 1.028 -0.290 -2.799; H -1.463 0.660 -2.488; Cl 1.331 -0.223 1.785; Cl -1.745 -1.389 -0.071"}}, {"species": "Cl", "name": "chlorine atom", "formula": "Cl", "smiles": "[Cl]", "spin": "doublet", "⟨S²⟩_in_ωB97M-V": 0.752}], "run_times": ["search over shapes, conformers and spins, with the learned potential OrbMol-v2, 2 runs (16 to 17 atoms): 97 to 127 s each on 4 vCPUs (AMD EPYC).", "PBE0-D3(BJ) relaxations and vibrations, in the DFT code, 2 runs (16 to 17 atoms): 477 to 549 s each on 8 vCPUs (AMD EPYC).", "single points in four functionals, with PBE0's charges and bond orders, in the DFT code, 2 runs (16 to 17 atoms): 216 to 393 s each on 8 vCPUs (AMD EPYC).", "PBE0-D3(BJ) relaxations and vibrations, in the DFT code (1 atoms): 5 s on 4 vCPUs (Intel Xeon).", "single points in four functionals, with PBE0's charges and bond orders, in the DFT code (1 atoms): 7 s on 4 vCPUs (Intel Xeon).", "CCSD(T) in a triple-zeta basis, and MP2 in a quadruple-zeta one, in the DFT code, 2 runs (16 to 17 atoms): 588 to 3,528 s each on 32 vCPUs (Intel Xeon).", "CCSD(T) in a triple-zeta basis, and MP2 in a quadruple-zeta one, in the DFT code, in which at least one calculation stopped for want of memory (16 atoms): 816 s on 16 vCPUs (Intel Xeon).", "CCSD(T) in a triple-zeta basis, and MP2 in a quadruple-zeta one, in the DFT code (1 atoms): 4 s on 4 vCPUs (AMD EPYC).", "PBE0-D3(BJ) single points of the two unrelaxed fragments, in the DFT code (16 atoms): 24 s on 8 vCPUs (AMD EPYC)."]}